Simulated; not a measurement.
{"formula": "Rb3Cd2Cl4F3", "space_group": "Imm2", "property": "electric field gradients and quadrupole couplings", "method": {"name": "r²SCAN+rVV10", "program": "dft", "known_error": "In our tests on 74 crystals, 83 quadrupole couplings of various elements lay typically 10% from the measured ones, and within 25% four times in five, though small ones can be far off."}, "notes": ["The gradients are for atoms at rest. Vzz is the tensor's principal value of largest size. A coupling is the size of eQVzz/h, for the isotope's tabulated quadrupole moment Q (Stone, IAEA, INDC(NDS)-0833, 2021). A site's number counts its element's sites in the structure's order.", "The remaining notes are on the crystal's structure and ground state.", "The gap of a halide in r²SCAN+rVV10 is typically 25 to 35% too narrow, by our tests."], "values": {"sites": {"Rb1": {"Vzz_1e21_V_per_m2": 2.72, "asymmetry": 0.12, "isotope": "87Rb", "quadrupole_coupling_size_MHz": 8.78, "highest_NQR_line_MHz": 4.4}, "Rb2": {"Vzz_1e21_V_per_m2": -0.99, "asymmetry": 0.58, "isotope": "87Rb", "quadrupole_coupling_size_MHz": 3.2, "highest_NQR_line_MHz": 1.69}, "Cd": {"Vzz_1e21_V_per_m2": 4.28, "asymmetry": 0.58}, "Cl1": {"Vzz_1e21_V_per_m2": 6.16, "asymmetry": 0.21, "Vzz_axis": "along b (towards a neighbouring Cd)", "isotope": "35Cl", "quadrupole_coupling_size_MHz": 12.2, "highest_NQR_line_MHz": 6.13}, "Cl2": {"Vzz_1e21_V_per_m2": 10.4, "asymmetry": 0.0, "Vzz_axis": "along c (towards a neighbouring Cd)", "isotope": "35Cl", "quadrupole_coupling_size_MHz": 20.5, "highest_NQR_line_MHz": 10.3}, "F1": {"Vzz_1e21_V_per_m2": 9.19, "asymmetry": 0.03}, "F2": {"Vzz_1e21_V_per_m2": 9.47, "asymmetry": 0.05}}}, "structure": {"cell": {"a": 4.432, "b": 25.374, "c": 5.209}, "sites": [["Rb", "2a", 0, 0, 0], ["Rb", "4d", 0, 0.1807, 0.1089], ["Cd", "4d", 0, 0.4119, 0.1201], ["Cl", "4d", 0, 0.3085, 0.117], ["Cl", "4d", 0, 0.4123, 0.6289], ["F", "2b", 0, 0.5, 0.1503], ["F", "4d", 0, 0.0874, 0.6518]], "relaxed_in": "r²SCAN+rVV10", "starting_structure": "a calculated one from the Alexandria database"}, "ground_state": {"method": "r²SCAN+rVV10", "program": "dft", "energy_above_hull_meV_per_atom": 40, "magnetic_order": "none"}, "notes_on_the_results": {"notes": ["By Löwdin's projections, Cl1's p orbital along the axis of Vzz holds 1.86 electrons, and the two across it 1.95 each on average; Cl2's p orbital along the axis of Vzz holds 1.83 electrons, and the two across it 1.96 each on average. These counts move charge from anions to cations, so they compare only between sites with like neighbours, and to about 0.03 electron. In our tests an imbalance of under 0.2 electron followed the gradient poorly."]}, "run_times": {"this_property": ["r²SCAN+rVV10 single point with electric field gradients (12 atoms, 144 k-points): 60 s on 4 vCPUs (Intel Xeon).", "r²SCAN+rVV10 single point (12 atoms, 144 k-points): 71 s on 4 vCPUs (Intel Xeon).", "Together these used 8.7 vCPU-minutes."]}}